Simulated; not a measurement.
{"formula": "Na4HgPu3S8", "space_group": "R-3m", "property": "relaxed structure and formation energy", "method": {"name": "r²SCAN", "program": "dft", "known_error": "On compounds of Pa to Cm in our tests, with or without rVV10, it missed over 50 measured formation enthalpies by 0.07 to 0.08 eV per atom and 147 volumes by 2.2% on average."}, "notes": ["A learned potential took the relaxation's first steps, and DFT finished it. No distortion of lower symmetry was looked for, except any that an order of spins or orbitals brings, so the crystal may be unstable against one.", "The values with spin–orbit coupling rest on a further run, with no atom moved and the spins started along c. All the others leave it out. With Pa to Cm we haven't tested the coupling's effect on the formation energy against measurement, and it can differ much between functionals and between programs.", "The hull is built from a list of measured and predicted phases of these elements, in the same method. Most of those were relaxed by a learned potential and then loosely by DFT, which in a few left the potential's cell as it was.", "In our tests the cohesive energies of Th to Cm missed by up to 1 eV per atom.", "The density takes Pu's mass number as 244.", "The states at the Fermi level are averaged over about 0.1 eV.", "A label such as Na1 counts that element's sites, in the structure's order.", "Our list of phases has no other structure of this formula, so none was compared.", "A partly filled 5f shell has several states in r²SCAN, and a calculation can end in one that is up to 0.1 eV per atom above the lowest, with another gap and another ranking of the magnetic orders.", "The moments on plutonium are the spins alone, without the orbital moment, which opposes the spin and is usually as large or larger. The real moments on plutonium, and their order, may be quite different, or they may vanish. With five 5f electrons plutonium's real moment is about 1 μB at most, and with six it is zero, so a larger spin here doesn't mean a larger real moment.", "Plutonium has no stable isotope, so this crystal is radioactive.", "r²SCAN can give a metal moments that are too large, or that the real one lacks, and can choose the wrong order."], "caution": "Some of these results are doubtful; see the notes after them.", "values": {"formation_energy_eV_per_atom": -1.606, "energy_above_hull_meV_per_atom": 29, "cohesive_energy_eV_per_atom": 3.99, "band_gap_eV": 0.0, "states_at_fermi_level_per_eV_per_atom": 0.53, "unenhanced_sommerfeld_coefficient_mJ_per_K2_per_mol_of_atoms": 1.24, "density_g_per_cm3": 5.74, "volume_Å3_per_atom": 23.18, "magnetic_order": "ferromagnetic", "kind_of_order_is_decided_in_this_method": false, "net_moment_μB_per_formula_unit": 14.0, "formation_energy_with_spin_orbit_eV_per_atom": -1.601, "band_gap_with_spin_orbit_eV": 0.0, "states_at_fermi_level_with_spin_orbit_per_eV_per_atom": 0.67, "dimensions_of_bonding": 3, "is_polar": false, "nearest_neighbours_Å": {"Pu–S": 2.76, "Hg–S": 2.8, "Na–S": 2.91}, "neighbours": {"Na1": "6 S at 2.91 Å [NaS₆ octahedron, angles 86 to 94°]", "Na2": "6 S (2 at 2.92 and 4 at 2.94 Å) [NaS₆ octahedron, angles 87 to 93°]", "Hg": "6 S at 2.80 Å [HgS₆ octahedron, angles 87 to 93°]", "Pu": "6 S (4 at 2.76 and 2 at 2.79 Å) [PuS₆ octahedron]", "S1": "3 Pu at 2.79 Å and 3 Na at 2.92 Å", "S2": "2 Pu at 2.76 Å, 1 Hg at 2.80 Å and 3 Na (1 at 2.91 and 2 at 2.94 Å)"}, "lowest_mixture_of_other_formulas": [{"formula": "NaPuS2", "space_group": "R-3m", "share_of_atoms": 0.5, "formation_energy_eV_per_atom": -1.938, "structure_is_by_analogy": true}, {"formula": "Na2PuS3", "space_group": "C2/m", "share_of_atoms": 0.375, "formation_energy_eV_per_atom": -1.695, "structure_is_by_analogy": true}, {"formula": "HgS", "space_group": "P3_221", "share_of_atoms": 0.125, "formation_energy_eV_per_atom": -0.24, "structure_is_from": "the Materials Project"}], "energy_above_that_mixture_meV_per_atom": 29}, "structure": {"cell": {"a": 8.049, "c": 19.829}, "sites": [["Na", "3a", 0, 0, 0], ["Na", "9e", 0.5, 0, 0], ["Hg", "3b", 0, 0, 0.5], ["Pu", "9d", 0.5, 0, 0.5], ["S", "6c", 0, 0, 0.2442], ["S", "18h", 0.1646, 0.8354, 0.0901]], "relaxed_in": "r²SCAN", "before_relaxation": {"source": "a calculated one from the Alexandria database", "space_group": "C2/m", "cell": {"a": 14.04, "b": 7.997, "c": 8.102, "beta": 124.78}, "sites": [["Na", "2a", 0, 0, 0], ["Na", "2b", 0, 0.5, 0], ["Na", "4e", 0.25, 0.25, 0], ["Hg", "2c", 0, 0, 0.5], ["Pu", "2d", 0, 0.5, 0.5], ["Pu", "4f", 0.25, 0.25, 0.5], ["S", "4i", 0.2532, 0, 0.7317], ["S", "4i", 0.2581, 0, 0.2739], ["S", "8j", 0.009, 0.2519, 0.2725]]}}, "notes_on_the_results": {"notes": ["The crystal's relaxation began in space group C2/m with 16 atoms in the primitive cell, and ended within 0.03 Å of the higher symmetry of space group R-3m.", "Through its 6 S, Na1 shares edges with 6 Na and 6 Pu, and corners with 6 Hg. Through its 6 S, Na2 shares edges with 6 Na, 2 Hg and 4 Pu, and corners with 6 Pu. Through its 6 S, Hg shares edges with 6 Na and 6 Pu, and corners with 6 Na. Through its 6 S, Pu shares edges with 6 Na, 2 Hg and 4 Pu, and corners with 6 Na.", "The formation energy is relative to bcc Na, solid Hg, distorted δ-Pu (not its usual form, antiferromagnetic in r²SCAN, unlike the real metal) and orthorhombic S₈.", "The magnetic order is undecided, since the lowest states are too close to rank with confidence.", "Any gap is under 0.05 eV. Its Fermi level lies less than 0.1 eV below a gap of about 0.3 eV, with 1 hole between them for every 16 atoms. r²SCAN puts the filled 5f levels of plutonium too high and the empty ones too low, which can close a gap, and then makes its magnetic order unreliable."]}, "run_times": {"relaxation_and_ground_state": ["The learned potential PET-OMat, first guess at the structure, which DFT may not use (16 atoms): 9 s on 4 vCPUs (Intel Xeon).", "r²SCAN single point (16 atoms, 3×3×3 k-mesh, spin-polarised): 79 s on 4 vCPUs (Intel Xeon).", "r²SCAN single point, 11 runs (spin-polarised, light settings): from 17 s (16 atoms, 108 k-points) to 2.8 min (32 atoms, 54 k-points) on 16 vCPUs, summing to 15 min.", "r²SCAN relaxation, 4 runs (spin-polarised): from 5.9 min (32 atoms, 288 k-points, 2 steps) to 14 min (32 atoms, 64 k-points, 10 steps) on 16 vCPUs, summing to 38 min.", "r²SCAN single point with band energies, 2 runs (16 atoms, 576 k-points, spin-polarised): 4.4 min (bands at 17 k-points) and 5.3 min (bands at 150 k-points) on 16 vCPUs (Intel Xeon).", "r²SCAN single point with density of states (16 atoms, 60 k-points, 480-point k-mesh for the density of states, spin-polarised): 3.3 min on 16 vCPUs (Intel Xeon).", "r²SCAN+SOC single point with density of states (16 atoms, 60 k-points, 480-point k-mesh for the density of states): 16 min on 16 vCPUs (Intel Xeon).", "Together these used 22 vCPU-hours."]}}